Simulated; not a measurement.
{"molecule": "Cu(OH)", "what": "The cross section and rate for the ionisation of hydroxocopper by electrons, with its polarisability, in the gas", "formula": "HCuO", "ligands": {"OH": "hydroxo"}, "about": "Each species is calculated as one molecule in vacuum, in its lowest form found. Molecules are chosen to fill series, and some have never been made.", "series": ["The ions of M(OH), in the gas", "The ions of CuX, in the gas"], "method": {"structure": "The lowest form found of the neutral, a singlet, from starts that the learned potential OrbMol-v2 proposed. It was relaxed in ωB97X-D3(BJ), in PySCF.", "cross_section": "The binary-encounter-Bethe (BEB) model of Kim and Rudd (Phys. Rev. A 50, 3954), a formula with no fitted constant, on the binding and kinetic energies of Hartree–Fock orbitals from PySCF 2.15.1. Those are in def2-TZVP. The level with the largest share (96%) of the orbital that ωB97X-D3(BJ)'s ion lacks is moved to ωB97M-V's vertical ionisation energy, as is any that lies above that, and the others keep Hartree–Fock's energies, which are often too deep. The rates depend strongly on those levels, so they're rougher than the peak. It's the total over all the ions that a collision gives, but leaves out excitation followed by autoionisation. Orbitals of like energies are listed together. Atoms beyond Ne have that basis uncontracted, and SBKJC core potentials, after Huo and Kim (Chem. Phys. Lett. 319, 576). Ionisation from those cores is left out.", "on_G₀W₀'s_levels": "The same sum, on ωB97X-D3(BJ)'s orbitals in that basis, with their binding energies from PySCF's G₀W₀ (density-fitted, by analytic continuation), and with no level moved. Each estimates a band of the photoelectron spectrum, without spin–orbit coupling, though beyond about 20 eV a real band often breaks up into satellites. Levels that DFT puts deeper than 40 eV only keep DFT's energies, and are marked so. A level's make-up is Löwdin's, in the free atoms' orbitals.", "dipole_and_polarisability": "ωB97M-V without its VV10 term, in PySCF, with all electrons in x2c-TZVPPall and diffuse functions. The polarisability is the electronic part alone, from the dipole in small static fields."}, "checks_against_measurements": ["On 1 measured peak cross section of a transition metal's compound, BEB on Hartree–Fock's levels is off by 0.30 Å² (2.0%), but that is too few to judge. BEB on G₀W₀'s levels is off by 9.7%.", "The rates, and the cross sections away from the peak, aren't checked.", "On 23 measured first photoelectron bands of transition metals' compounds (mostly closed shells), G₀W₀ is off by a mean of 0.25 eV (2.6%) and at most 0.7 eV, which passes the limit of 5% that was set beforehand. Their deeper levels aren't checked.", "On 16 measured polarisabilities (of hydrides, halides, three metallocenes and OsO4), ωB97M-V is off by a mean of 0.31 Å³ (3.6%), which passes the limit of 6% that was set beforehand, as do its trends. It had no case like this one, so this counts as unchecked."], "vertical_ionisation_energy_eV": {"ωB97M-V": 9.27, "PBE0-D3(BJ)": 9.18, "r²SCAN-D4": 9.14, "B2GP-PLYP-D3(BJ)": 9.52, "CCSD(T)": 9.44}, "Hartree–Fock_orbitals_[binding_eV,kinetic_eV,electrons]": [[10.3, 100.8, 2], [10.4, 85.8, 2, "moved to the ionisation energy"], [12.7, 182.9, 2], [13.8, 255.3, 4], [14.1, 223.1, 4], [15.7, 102.7, 2], [32.5, 73.1, 2], [92.2, 137.1, 6], [140.9, 72.0, 2], [556.6, 794.5, 2]], "BEB_cross_section_Å²": {"10 eV": 0.0561, "12 eV": 0.316, "15 eV": 0.812, "20 eV": 1.8, "30 eV": 3.2, "50 eV": 4.61, "70 eV": 5.19, "100 eV": 5.45, "200 eV": 5.11, "500 eV": 3.58, "1000 eV": 2.37}, "its_peak": {"eV": 113, "Å²": 5.47}, "BEB_rate_coefficient_for_Maxwellian_electrons_m³_per_s": {"kT = 2 eV": {"value": 1.5e-16, "with_the_methods'_highest_and_lowest_ionisation_energies": [1.4e-16, 1.6e-16]}, "kT = 3 eV": {"value": 1.1e-15, "with_the_methods'_highest_and_lowest_ionisation_energies": [1.1e-15, 1.2e-15]}, "kT = 5 eV": {"value": 6.8e-15, "with_the_methods'_highest_and_lowest_ionisation_energies": [6.5e-15, 6.9e-15]}, "kT = 10 eV": {"value": 3.4e-14, "with_the_methods'_highest_and_lowest_ionisation_energies": [3.3e-14, 3.4e-14]}}, "on_G₀W₀'s_levels": {"G₀W₀_levels_[binding_eV,kinetic_eV,electrons,make-up]": [[9.3, 125.0, 2, "72% O 2p, 26% Cu 3d"], [9.3, 134.4, 2, "40% Cu 3d, 39% O 2p"], [10.4, 231.7, 2, "82% Cu 3d"], [10.8, 258.7, 4, "100% Cu 3d"], [11.5, 194.2, 2, "73% Cu 3d, 27% O 2p"], [11.6, 160.6, 2, "55% Cu 3d, 43% O 2p"], [14.7, 72.7, 2, "66% O 2p"], [28.4, 74.1, 2, "76% O 2s"], [79.0, 137.0, 6, "100% Cu 3p", "DFT's"], [122.8, 71.9, 2, "100% Cu 3s", "DFT's"], [521.1, 793.9, 2, "100% O 1s", "DFT's"]], "BEB_cross_section_Å²": {"10 eV": 0.0733, "12 eV": 0.418, "15 eV": 1.13, "20 eV": 2.27, "30 eV": 3.8, "50 eV": 5.38, "70 eV": 6.03, "100 eV": 6.35, "200 eV": 5.98, "500 eV": 4.22, "1000 eV": 2.79}, "its_peak": {"eV": 114, "Å²": 6.38}, "BEB_rate_coefficient_for_Maxwellian_electrons_m³_per_s": {"kT = 2 eV": 2e-16, "kT = 3 eV": 1.5e-15, "kT = 5 eV": 8.6e-15, "kT = 10 eV": 4.1e-14}, "agreement": "Its first level, at 9.30 eV, is within 1% of ωB97M-V's vertical ionisation energy. Its peak is 17% above that on Hartree–Fock's levels, and its rate at kT = 3 eV is 31% above theirs."}, "in_ωB97M-V": {"dipole_moment_D": 4.15, "mean_polarisability_Å³": 4.55}, "atoms_in_ωB97X-D3(BJ)_Å": "Cu 0.000 0.000 0.000; O -0.955 0.909 -1.212; H -0.398 1.538 -1.679", "run_times": ["ωB97X-D3(BJ) relaxations of a neutral species, with its vibrations, and its single points in four functionals and with spin–orbit coupling, and its ions at that structure, its Hartree–Fock orbitals and its dipole in small fields, in PySCF (3 atoms): 92 s on 4 vCPUs (Intel Xeon).", "ωB97X-D3(BJ) single points of a neutral and its cation, with the neutral's Hartree–Fock orbitals and G0W0 levels, in PySCF (3 atoms): 16 s on 4 vCPUs (Intel Xeon)."]}